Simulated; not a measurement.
{"formula": "ZrTi2O", "space_group": "Cmmm", "property": "electric field gradients and quadrupole couplings", "method": {"name": "r²SCAN", "program": "dft", "known_error": "In our tests on 74 crystals, 83 quadrupole couplings of various elements lay typically 10% from the measured ones, and within 25% four times in five, though small ones can be far off."}, "notes": ["The gradients are for atoms at rest. Vzz is the tensor's principal value of largest size. A coupling is the size of eQVzz/h, for the isotope's tabulated quadrupole moment Q (Stone, IAEA, INDC(NDS)-0833, 2021)."], "caution": "Some of these results are doubtful; see the notes after them.", "values": {"sites": {"Zr": {"Vzz_1e21_V_per_m2": 6.84, "asymmetry": 0.91, "isotope": "91Zr", "quadrupole_coupling_size_MHz": 29.1, "highest_NQR_line_MHz": 7.82}, "Ti": {"Vzz_1e21_V_per_m2": -2.27, "asymmetry": 0.37, "Vzz_axis": "along b", "isotope": "49Ti", "quadrupole_coupling_size_MHz": 13.6, "highest_NQR_line_MHz": 2.86}, "O": {"Vzz_1e21_V_per_m2": -0.25, "asymmetry": 0.53, "isotope": "17O", "quadrupole_coupling_size_MHz": 0.152, "highest_NQR_line_MHz": 0.044}}}, "structure": {"cell": {"a": 4.664, "b": 8.401, "c": 3.022}, "sites": [["Zr", "2a", 0, 0, 0], ["Ti", "4j", 0, 0.3293, 0.5], ["O", "2b", 0.5, 0, 0]], "relaxed_in": "r²SCAN", "starting_structure": "a calculated one from the Materials Project"}, "ground_state": {"method": "r²SCAN", "program": "dft", "energy_above_hull_meV_per_atom": 0, "magnetic_order": "none"}, "notes_on_the_results": {"notes": ["At Zr and O, a coarser mesh of k-points may change the gradient by up to a quarter, or by 0.04 × 10²¹ V/m² where it is small.", "Where the asymmetry is near 1, Vzz's sign and axis say little.", "The remaining notes are on the crystal's structure and ground state.", "Learned potentials relaxed some other structures of this formula and put them higher, and DFT didn't calculate them, so one may still be lower."]}, "run_times": {"this_property": ["r²SCAN single point with electric field gradients, 2 runs (4 atoms): 9 s (6,720 k-points) and 14 s (17,496 k-points) on 16 vCPUs (AMD EPYC)."]}}